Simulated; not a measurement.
{"formula": "C8H6AgNO2", "space_group": "P2_1/c", "property": "spin–orbit splittings at the band edges", "method": {"name": "r²SCAN with spin–orbit coupling", "program": "dft", "known_error": "In our tests on 11 semiconductors with no atom heavier than tellurium, r²SCAN's split-off energies were typically 5% under the measured ones (in Carrier and Wei, arXiv:cond-mat/0403409), while its gaps are usually too narrow, and its spin splittings have had only one test against measurement (Sakano et al., arXiv:1205.3005)."}, "notes": ["The bands, and so the gap, were made self-consistent with spin–orbit coupling, with no atom moved.", "The crystal has an inversion, which with time reversal keeps every level twofold, so no band's spins are split.", "Coordinates of k are in the reciprocal axes of the conventional cell.", "The remaining notes are on the crystal's structure and ground state.", "r²SCAN+rVV10 puts Cu's and Ag's filled d levels too high, so such a compound's gap is typically 0.6 to 1.1 eV too narrow, and can close."], "values": {"r²SCAN_gap_without_the_coupling_eV": 2.29, "r²SCAN_gap_with_the_coupling_eV": 2.27, "valence_top_at": "near k = (0.33, 0, 0)", "conduction_bottom_at": "near k = (0.5, 0, −0.37)", "valence_spin_splitting_meV": 0, "valence_spin_splitting_coefficient_α_eV_Å": 0, "conduction_spin_splitting_meV": 0, "conduction_spin_splitting_coefficient_α_eV_Å": 0}, "structure": {"cell": {"a": 9.715, "b": 11.434, "c": 6.638, "beta": 109.11}, "sites": [["Ag", "4e", 0.2061, 0.1783, 0.0168], ["C", "4e", 0.1285, 0.5771, 0.418], ["C", "4e", 0.1435, 0.697, 0.4172], ["C", "4e", 0.2037, 0.5471, 0.9895], ["C", "4e", 0.2356, 0.08, 0.4969], ["C", "4e", 0.282, 0.7532, 0.0028], ["C", "4e", 0.3073, 0.6276, 0.0073], ["C", "4e", 0.3738, 0.5514, 0.5897], ["C", "4e", 0.3992, 0.6703, 0.5859], ["O", "4e", 0.1357, 0.146, 0.5246], ["O", "4e", 0.35, 0.1181, 0.4747], ["N", "4e", 0.241, 0.5042, 0.5051], ["H", "4e", 0.0231, 0.5368, 0.3447], ["H", "4e", 0.0478, 0.7504, 0.345], ["H", "4e", 0.093, 0.5718, 0.9763], ["H", "4e", 0.4183, 0.5998, 0.029], ["H", "4e", 0.4619, 0.4915, 0.6651], ["H", "4e", 0.5092, 0.7037, 0.6549]], "relaxed_in": "r²SCAN+rVV10", "starting_structure": "a measured one from the Crystallography Open Database"}, "ground_state": {"method": "r²SCAN+rVV10", "program": "dft", "energy_above_hull_meV_per_atom": 265, "magnetic_order": "none"}, "notes_on_the_results": {"notes": ["Without the coupling, neither edge is a threefold level that lies clear of the other bands, so no split-off energy is given.", "The remaining notes are on the crystal's structure and ground state.", "Its volume ends 6% smaller than in the measured structure from which it began. The calculation leaves out thermal and zero-point expansion."]}, "run_times": {"this_property": ["r²SCAN single point, 2 runs (72 atoms): 7 s (12 k-points) and 25 s (60 k-points) on 16 vCPUs (AMD EPYC).", "r²SCAN single point with band energies, 2 runs (72 atoms, 12 k-points): 26 s (bands at 41 k-points) and 33 s (bands at 69 k-points) on 16 vCPUs (AMD EPYC).", "r²SCAN+SOC single point with band energies (72 atoms, 12 k-points, with a search for the band edges over many further k-points): 35 s on 16 vCPUs (AMD EPYC).", "Together these used 34 vCPU-minutes."]}}